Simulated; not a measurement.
{"reaction": "WHF3 → WF2 + HF", "what": "Reductive elimination of H–F from trifluorohydridotungsten, in the gas", "about": "Each species is calculated as one uncharged molecule in vacuum, in its lowest form found, whatever its form in a real solid, liquid or vapour. Molecules are chosen to fill series, and some have never been made.", "series": ["Reductive elimination of H–F from MHF3, in the gas", "Reductive elimination of H–X from WHX3, in the gas"], "method": {"program": "The DFT code, in Gaussian basis sets, with all electrons and scalar relativity (X2C).", "structures": "Shapes, conformers and spins were searched with the learned potential OrbMol-v2. The lowest few of each spin were then relaxed in PBE0-D3(BJ), which also gave the harmonic vibrations. That used x2c-TZVPPall on C and H, and the energies' basis on other atoms.", "energies": "Single points on those structures, each with a search for lower electronic states, in x2c-TZVPPall (quadruple zeta from K on) with added diffuse functions, and with no counterpoise correction. Open shells are unrestricted, and so is a singlet where that lowers it. Each species has the spin that is lowest in ωB97M-V, which is the main method. ωB97M(2) is a double hybrid. Its second-order term can fail badly for a partly filled d shell, above all in the first row.", "CCSD(T)": "On restricted Hartree–Fock orbitals, in x2c-TZVPPall, plus MP2's change on going to x2c-QZVPPall with added diffuse functions. Hf to Hg instead have cc-pwCVTZ-PP and cc-pwCVQZ-PP, with core potentials. The valence is correlated, with any shells just under it, and the rest is frozen. It isn't extrapolated to a complete basis.", "thermal_terms": "An ideal gas at 1 bar, of rigid rotors with PBE0-D3(BJ)'s unscaled harmonic vibrations. The entropy of modes under about 100 cm⁻¹ is damped by Grimme's formula. Only one conformer counts, so entropies and free energies of floppy molecules are rough. All the methods share these terms, and the spin–orbit shift.", "charges_and_bond_orders": "Intrinsic charges and spin populations come from the DFT code's own form of intrinsic atomic orbitals, and bond orders are Wiberg–Mayer indices in similar orbitals.", "spin_orbit_coupling": "Its shift is that of self-consistent two-component PBE0, in a triple-zeta basis with spin–orbit core potentials on heavy atoms. A light degenerate radical has its first-order lowering instead, and a free F, Cl or Br atom has its hydride's shift plus that lowering (an atom's from the DFT code's built-in PBE atom)."}, "check_against_measurements": "This reaction counts as unchecked, as the check had too few cases like it. On 16 measured enthalpies of reductive elimination (of H2, CH4, SiH4 or a halogen, mostly from groups 13 and 14), ωB97M-V is off by a mean of 11 kJ/mol (3.7%), and passes the marks that were set beforehand.", "check_of_the_search": "Of 139 random reactions that were searched again, with 2.5 times the effort and other random starts, 0 of 263 species and 2 of 32 saddles came out over 4 kJ/mol lower. The largest fall in a barrier was 41 kJ/mol (13%). The reaction enthalpies moved by a mean of 0.1 kJ/mol (0.04%). That leaves out 1 whose repeat hadn't ended.", "doubts": ["Some of these results are doubtful; see the notes after them."], "products_less_reactants": {"enthalpy_at_298_K_kJ_per_mol": {"ωB97M-V": 233.0, "PBE0-D3(BJ)": 260.1, "r²SCAN-D4": 296.0, "ωB97M(2)": 233.3, "CCSD(T)": 230.0}, "agreement": "The 5 values agree on its sign. They span 66 kJ/mol, or 28% of ωB97M-V's.", "its_parts_kJ_per_mol": {"ωB97M-V electronic energy": 234.6, "spin–orbit shift": -8.8, "PBE0-D3(BJ) zero-point energy": 3.6, "heating to 298 K": 3.6}, "PBE0-D3(BJ)_entropy_at_298_K_J_per_mol_K": 106, "ωB97M-V_Gibbs_energy_at_1_bar_kJ_per_mol": {"298 K": 201, "500 K": 181, "700 K": 162}, "D3(BJ)_dispersion's_part_of_PBE0's_value_kJ_per_mol": 3.1}, "barrier": {"path": "One step, in the reactant's spin, in which a hydrogen moves from the centre to the ligand, which leaves. No other mechanism was searched, and one may be faster.", "search": "It's the lowest found in 16 tries with the learned potential OrbMol-v2, refined in PBE0-D3(BJ). It was followed downhill to both sides in PBE0-D3(BJ) too.", "check_against_measurements": "This reaction counts as unchecked, as the check had too few cases like it. A check on 9 measured activation energies (of β-hydride elimination from alkyls of B, Al and Ga, and of the decay of SiH4, Si2H6 and GeH4) missed its marks, as only 5 gave a saddle in PBE0. With ωB97M-V added for such saddles, 9 of the same cases give one, and ωB97M-V is off by a mean of 10 kJ/mol (6.3%), and most on Si2H6, whose saddle lies under its products. Its changes between like molecules are 83% off, and too few are clear for a verdict.", "from_the_separate_reactants_to_the_saddle_without_tunnelling": {"enthalpy_at_298_K_kJ_per_mol": {"ωB97M-V": 277.3, "PBE0-D3(BJ)": 274.8, "r²SCAN-D4": 273.4, "ωB97M(2)": 275.5, "CCSD(T)": 274.9}, "agreement": "The 5 values agree on its sign. They span 4 kJ/mol, or 1% of ωB97M-V's.", "its_parts_kJ_per_mol": {"ωB97M-V electronic energy": 286.9, "spin–orbit shift": -5.3, "PBE0-D3(BJ) zero-point energy": -2.6, "heating to 298 K": -1.7}, "PBE0-D3(BJ)_entropy_at_298_K_J_per_mol_K": 3, "ωB97M-V_Gibbs_energy_at_1_bar_kJ_per_mol": {"298 K": 276, "500 K": 276, "700 K": 276}, "D3(BJ)_dispersion's_part_of_PBE0's_value_kJ_per_mol": 0.1}, "saddle_in_PBE0-D3(BJ)": {"imaginary_wavenumber_cm⁻¹": 984, "breaking": [{"bond": "W–H", "length_Å": 1.875, "order": 0.49}, {"bond": "W–F", "length_Å": 2.158, "order": 0.45}], "forming": [{"bond": "F–H", "length_Å": 1.119, "order": 0.39}], "moving_hydrogen's_intrinsic_charge_e": 0.29, "centre's_intrinsic_charge_e": 1.09, "atoms_Å": "W 0.000 0.000 0.000; H 0.495 -0.411 -1.761; F -1.597 0.732 -0.536; F 0.741 -0.936 1.373; F 0.437 0.680 -2.001"}}, "rates": {"method": "Transition-state theory for this one path, with no tunnelling or recrossing. It's capped where the step or its reverse would outrun the collisions of hard spheres 5 Å across. It's the forward rate alone, in the high-pressure limit, so a small molecule at a reactor's pressure can be far slower, and a surface far faster. The rates aren't checked against measurements, and an error of 10 kJ/mol changes one 8-fold at 300 °C. The methods share their entropies, whose error can be tenfold too, and isn't in the spread.", "200 °C": {"log10_of_the_rate_per_s": {"ωB97M-V": -17.5, "PBE0-D3(BJ)": -17.2, "r²SCAN-D4": -17.3, "ωB97M(2)": -17.3, "CCSD(T)": -17.2}, "spread_across_methods_in_powers_of_ten": 0.3, "in_ωB97M-V": {"set_by": "the saddle", "ΔH_kJ_per_mol": 276, "log10_of_the_prefactor_of_exp(−ΔH/RT)_per_s": 13.0}}, "300 °C": {"log10_of_the_rate_per_s": {"ωB97M-V": -12.1, "PBE0-D3(BJ)": -11.9, "r²SCAN-D4": -11.7, "ωB97M(2)": -11.9, "CCSD(T)": -11.9}, "spread_across_methods_in_powers_of_ten": 0.4, "in_ωB97M-V": {"set_by": "the saddle", "ΔH_kJ_per_mol": 275, "log10_of_the_prefactor_of_exp(−ΔH/RT)_per_s": 13.0}}, "400 °C": {"log10_of_the_rate_per_s": {"ωB97M-V": -8.3, "PBE0-D3(BJ)": -8.1, "r²SCAN-D4": -8.0, "ωB97M(2)": -8.2, "CCSD(T)": -8.1}, "spread_across_methods_in_powers_of_ten": 0.3, "in_ωB97M-V": {"set_by": "the saddle", "ΔH_kJ_per_mol": 275, "log10_of_the_prefactor_of_exp(−ΔH/RT)_per_s": 13.0}}}, "species": [{"species": "WHF3", "name": "trifluorohydridotungsten", "formula": "HF3W", "spin": "triplet", "⟨S²⟩_in_ωB97M-V": 2.007, "spins_tried": ["singlet", "triplet"], "electronic_energies_of_other_low_spins_over_this_one_kJ_per_mol": {"broken-symmetry singlet (a mixture of spins, with ⟨S²⟩ = 1.00 in ωB97M-V)": {"ωB97M-V": 36.5, "PBE0-D3(BJ)": 37.5, "r²SCAN-D4": 34.1, "ωB97M(2)": 35.5}}, "starts_relaxed": {"by the learned potential": 34, "by DFT, until clearly higher": 10}, "in_PBE0-D3(BJ)": {"bonds_to_the_centre": [{"ligand": "H", "count": 1, "distances_Å": {"W–H": 1.665}, "bond_order": 0.94, "relaxed_force_constant_N_per_m": 260, "ligand's_intrinsic_charge_e": -0.13}, {"ligand": "F", "count": 3, "distances_Å": {"W–F": 1.855}, "bond_order": 0.83, "relaxed_force_constant_N_per_m": 451, "ligand's_intrinsic_charge_e": -0.48}], "angles_degrees": {"F–W–F": [118], "F–W–H": [98]}, "centre's_charge_e": {"intrinsic": 1.57, "Bader": 2.24}, "centre's_intrinsic_spin_population": 1.89, "dipole_moment_D": 0.77, "highest_filled_level_eV": -6.55, "orbital_gap_eV": 4.62, "zero_point_energy_kJ_per_mol": 30.7, "entropy_at_298_K_J_per_mol_K": 339, "strongest_harmonic_infrared_bands_[cm⁻¹,km/mol]": [[160, 10], [270, 107], [690, 319], [705, 12], [2104, 43]], "atoms_Å": "W 0.000 0.000 0.000; H -0.229 -1.174 -1.158; F -1.770 0.522 0.190; F 0.738 -1.083 1.313; F 1.137 1.098 -0.971"}}, {"species": "WF2", "name": "tungsten difluoride", "formula": "F2W", "spin": "triplet", "⟨S²⟩_in_ωB97M-V": 2.01, "spins_tried": ["singlet", "triplet", "quintet"], "electronic_energies_of_other_low_spins_over_this_one_kJ_per_mol": {"quintet": {"ωB97M-V": 43.4, "PBE0-D3(BJ)": 2.1, "r²SCAN-D4": -11.5, "ωB97M(2)": 38.1}, "broken-symmetry singlet (a mixture of spins, with ⟨S²⟩ = 1.00 in ωB97M-V)": {"ωB97M-V": 34.8, "PBE0-D3(BJ)": 23.1, "r²SCAN-D4": -13.2, "ωB97M(2)": 36.4}}, "starts_relaxed": {"by the learned potential": 30, "by DFT, until clearly higher": 9}, "in_PBE0-D3(BJ)": {"bonds_to_the_centre": [{"ligand": "F", "count": 2, "distances_Å": {"W–F": 1.815}, "bond_order": 0.93, "relaxed_force_constant_N_per_m": 552, "ligand's_intrinsic_charge_e": -0.43}], "angles_degrees": {"F–W–F": [180]}, "centre's_charge_e": {"intrinsic": 0.85, "Bader": 1.33}, "centre's_intrinsic_spin_population": 2.06, "dipole_moment_D": 0.0, "highest_filled_level_eV": -6.04, "orbital_gap_eV": 2.95, "zero_point_energy_kJ_per_mol": 9.6, "entropy_at_298_K_J_per_mol_K": 271, "strongest_harmonic_infrared_bands_[cm⁻¹,km/mol]": [[729, 189]], "atoms_Å": "W 0.000 0.000 0.000; F -1.524 0.380 0.908; F 1.525 -0.383 -0.906"}}, {"species": "HF", "name": "hydrogen fluoride", "formula": "HF", "smiles": "F", "spin": "singlet"}], "notes_on_the_results": {"doubts": ["WF2 has a degenerate ground state, whose spin–orbit lowering (about 15 kJ/mol to first order) is treated only roughly, and may be missed in part or wholly. Every method shares that error.", "The methods disagree on the spin of WF2: the quintet is lower in r²SCAN-D4. Every value is for the triplet.", "The methods disagree on the spin of WF2: the broken-symmetry singlet (a mixture of spins, with ⟨S²⟩ = 1.00 in ωB97M-V) is lower in r²SCAN-D4. Every value is for the triplet."]}, "run_times": ["search over shapes, conformers and spins, with the learned potential OrbMol-v2, 3 runs (2 to 5 atoms): 10 to 20 s each on 4 vCPUs (AMD EPYC).", "PBE0-D3(BJ) relaxations and vibrations, in the DFT code, 3 runs (2 to 5 atoms): 4 to 1,660 s each on 4 vCPUs (AMD EPYC).", "single points in four functionals, with PBE0's charges and bond orders, in the DFT code, 7 runs (2 to 5 atoms): 9 to 150 s each on 4 vCPUs (AMD EPYC).", "PBE0 single points without and with spin–orbit coupling, in the DFT code, 4 runs (2 to 5 atoms): 3 to 37 s each on 4 vCPUs (AMD EPYC).", "CCSD(T) in a triple-zeta basis, and MP2 in a quadruple-zeta one, in the DFT code, 3 runs (3 to 5 atoms): 29 to 168 s each on 8 vCPUs (AMD EPYC).", "CCSD(T) in a triple-zeta basis, and MP2 in a quadruple-zeta one, in the DFT code (2 atoms): 3 s on 4 vCPUs (AMD EPYC).", "search for the saddle point, with the learned potential OrbMol-v2 (5 atoms): 69 s on 4 vCPUs (AMD EPYC).", "PBE0-D3(BJ) saddle search and vibrations, in the DFT code (5 atoms): 489 s on 4 vCPUs (AMD EPYC)."]}